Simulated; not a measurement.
{"formula": "LaCu2GaSi", "space_group": "P4/nmm", "property": "phonon-limited electrical resistivity", "method": {"name": "Harmonic phonons and their coupling to the electrons by linear response in r²SCAN, without spin–orbit coupling, and then the Boltzmann equation, whose result our own script scales to the converged plasma energy", "program": "dft", "known_error": "In our tests it gave 0.35 to 1.6 times the measured resistivities of 37 compounds, and typically 0.85 times."}, "notes": ["The mesh of phonons stands for a supercell 12 Å wide. The electrons' smearing of 0.4 eV, with which the phonons were calculated, can hide a weak charge-density wave. For the sums over the Fermi surface, the phonons and their coupling were interpolated onto a much denser mesh.", "The resistivity that is given without an axis is the inverse of the conductivity's mean over directions, the mean free path is a mean too, and the plasma energy a root mean square.", "In our tests on 20 superconductors, λ in r²SCAN was typically 1.5 times the value inferred from experiment."], "caution": "Some of these results are doubtful; see the notes after them.", "values": {"resistivity_300K_microohm_cm": 18, "resistivity_by_axis_300K_microohm_cm": {"a": 16, "c": 22}, "resistivity_rise_300K_percent_per_K": 0.36, "resistivity_77K_microohm_cm": 2.9, "resistivity_of_8nm_wire_along_best_of_three_axes_300K_microohm_cm": 31, "current_weighted_mean_free_path_300K_nm": 8.5, "drude_lifetime_300K_fs": 11, "electronic_thermal_conductivity_by_wiedemann_franz_300K_W_per_m_K": 42, "plasma_energy_eV": 5.1, "plasma_energy_by_axis_eV": {"a": 5.4, "c": 4.7}, "root_mean_square_fermi_speed_1e6_m_per_s": 0.65, "states_of_both_spins_at_fermi_level_per_eV_per_atom": 0.42, "electron_phonon_coupling_lambda": 0.41, "transport_electron_phonon_coupling": 0.42, "phonon_energy_below_which_half_of_the_transport_coupling_lies_meV": 14, "phonon_energy_below_which_half_of_the_resistivity_at_77K_lies_meV": 12}, "structure": {"origin_choice": 2, "cell": {"a": 4.18, "c": 10.073}, "sites": [["La", "2c", 0.25, 0.25, 0.2406], ["Cu", "2a", 0.75, 0.25, 0], ["Cu", "2c", 0.25, 0.25, 0.6377], ["Ga", "2b", 0.75, 0.25, 0.5], ["Si", "2c", 0.25, 0.25, 0.875]], "relaxed_in": "r²SCAN", "starting_structure": "a guess, made by putting other elements into another crystal's structure, and relaxing or resizing it with learned potentials"}, "ground_state": {"method": "r²SCAN", "program": "dft", "energy_above_hull_meV_per_atom": 0, "magnetic_order": "none"}, "notes_on_the_results": {"notes": ["The density of states is averaged over much less than 0.1 eV, and a mean over that range differs from it.", "In μΩ cm, the resistivity is 1207 times the transport coupling, λ_tr, over the square of the plasma energy in eV, times 0.96 for how fully 300 K excites the phonons, and times 0.96 for the rest: the current favours the states that scatter least, and the bands change within kT of the Fermi level. The rise with temperature and the value at 77 K are by Ziman's formula, which at 77 K lay 10 to 80% above the full Boltzmann equation in our tests.", "The wire is a square one along a, the best of three directions at right angles, whose walls scatter every electron diffusely. Wires in other directions may differ: in our two tests on cubic metals, they gave up to 7% more in NiAl, and about twice as much in ReO₃.", "The mean free path isn't scaled to the converged plasma energy, and its convergence with the mesh for the Fermi surface wasn't checked. With an eighth of the points on the mesh for the Fermi surface, the resistivity comes out within 1%, and the wire's differs by under 1%. The full mesh's density of states is within 3% of the converged one. The phonons' own mesh wasn't refined. At q = (0, 0, 0.5), q = (0.5, 0, 0.5) and q = (0.5, 0.5, 0.5) in the reciprocal axes of the cell that is given, where a distortion would double the primitive cell, the phonons are merely interpolated, so an instability there could be missed."]}, "run_times": {"this_property": ["r²SCAN single point, 2 runs (10 atoms): 8 s (64 k-points) and 21 s (486 k-points) on 4 vCPUs (Intel Xeon).", "r²SCAN relaxation (10 atoms, 256 k-points, 2 steps): 8 s on 16 vCPUs (Intel Xeon).", "r²SCAN DFPT electron–phonon coupling with its ground state, Boltzmann resistivity and Eliashberg equations (10 atoms, 216 k-points, 8-point q-mesh, 4,096-point fine k- and q-mesh): 32 min on 60 vCPUs (Intel Xeon).", "Together these used 32 vCPU-hours."]}}